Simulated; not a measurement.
{"formula": "SnTe3O8", "space_group": "Ia-3", "property": "point defect", "of": {"defect": "Cl on O's site", "site": ["O", "48e", 0.0674, 0.1391, 0.5966]}, "method": {"name": "HSE06 supercell at one k-point, with the atoms held where r²SCAN left them after a search in PBEsol, and corrected for its size", "program": "VASP 6.6.1, with our DFT code for the band gap and the permittivities, and pydefect 0.10.1 for the correction"}, "notes": ["Charges from +1 to −1 were calculated, in a supercell of 48 atoms whose images lie 9.7 Å apart. There, at one mean-value k-point, away from Γ, VASP relaxed twelve defect structures with PBEsol, and then, with r²SCAN, the best at each charge that the defect held. A relaxation stops, often at its first step in the second functional, once it is predicted to gain under 4 meV more in the first or 8 meV in the second, and that gain is counted. One that runs out of steps may have up to 50 meV left. The size correction (after Kumagai and Oba) uses a static permittivity of 64. Of two sites it is on the one that is lowest at a charge of +1, by 0.00 eV in PBEsol. Its other charges were started only there, and on another site its levels may differ.", "Only the nearest neighbours are listed, so longer bonds may be left out.", "The remaining notes are on the crystal's structure and ground state.", "The gap in r²SCAN is typically 20 to 30% too narrow, by our tests."], "caution": "Some of these results are doubtful; see the notes after them.", "structure": {"cell": {"a": 11.256}, "sites": [["Sn", "8a", 0, 0, 0], ["Te", "24d", 0.2024, 0, 0.25], ["O", "16c", 0.1662, 0.1662, 0.1662], ["O", "48e", 0.0674, 0.1391, 0.5966]], "relaxed_in": "r²SCAN", "starting_structure": "a measured one from the Crystallography Open Database"}, "values": {"host_band_gap_eV": 4.65, "stable_charges": [1, -1], "transition_levels": [{"charges": "+1/-1", "above_valence_band_eV": 3.27, "below_conduction_band_eV": 1.39}]}, "ground_state": {"method": "r²SCAN", "program": "our DFT code", "energy_above_hull_meV_per_atom": 0, "magnetic_order": "none"}, "notes_on_the_results": {"notes": ["VASP then ran HSE06 on three of the defect's structures and on the perfect cell, with the atoms held. Those are the states that were stable in r²SCAN or might become so, and the hybrid hasn't tested any other charge. The valence-band top is the perfect cell's highest level, moved by r²SCAN's step from its k-point to the true top, and the gap of 4.7 eV is HSE06's by our DFT code. These values leave out spin–orbit coupling, which narrows the ground state's gap by 0.05 eV.", "As the Fermi level rises through the gap, the defect's charge goes from +1 to −1. (+1/−1) lies 3.27 eV above the valence-band top and 1.39 eV below the conduction-band bottom. It takes more than one electron at once (negative U), and there the charge 0 lies 0.18 eV higher.", "Counting from the valence-band top, the study from r²SCAN's energies, in the same gap, has (+1/−1) at 3.22 eV.", "At a charge of +1, it has 1 Sn at 2.48 Å, 1 Te at 2.56 Å and 2 O at 2.70 to 2.81 Å, where O had 1 Te at 1.88 Å, 1 Sn at 2.05 Å and 2 O at 2.58 to 2.79 Å, and lies 0.5 Å off the site, and one Te atom has moved 0.8 Å away from the defect's site. At a charge of −1, it has 1 Sn at 2.36 Å and 1 O at 2.81 Å, where O had 1 Te at 1.88 Å, 1 Sn at 2.05 Å and 1 O at 2.58 Å (of which 1 Te is now 3.06 Å away), and lies 0.5 Å off the site, and one Te atom has moved 0.9 Å away from the defect's site.", "HSE06 often makes so wide a gap too narrow, by a few tenths of an eV or, in the widest, by over 2 eV, so levels may lie further from one edge or both than is given, and one just inside the true gap may be missed."], "on_the_method": {"known_error": "Twenty donors' levels were 0.13 eV from measured ones on average, but the eight deeper than 0.1 eV were 0.3 off and the worst 1.2."}}, "run_times": {"this_property": ["Our DFT code, r²SCAN single point (48 atoms, 3×3×3 k-mesh): 22 s on 4 vCPUs (Intel Xeon).", "Our DFT code, HSE06 single point (48 atoms, 2×2×2 k-mesh): 2.0 min on 16 vCPUs (Intel Xeon).", "Our DFT code, r²SCAN single point with band energies (48 atoms, 3×3×3 k-mesh, bands at 4 k-points): 21 s on 16 vCPUs (AMD EPYC).", "Our DFT code, r²SCAN DFPT Γ-point phonons, permittivity and Born charges with their ground state (48 atoms, 3×3×3 k-mesh, further k-points of its own for the field's response): 3.2 min on 16 vCPUs (AMD EPYC).", "pydefect, finite-size charge corrections, 13 runs: 2 to 3 s each on 4 vCPUs (AMD EPYC), summing to 34 s.", "Its runs, timed or not, include those on the perfect crystal, and the semilocal search for the defect's structures."]}}